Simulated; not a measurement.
{"formula": "FePd5Cu2", "space_group": "Fmm2", "property": "plasma frequency and Fermi velocity", "method": {"name": "r²SCAN", "program": "The DFT code and BoltzTraP2 26.3.1", "known_error": "In our tests on 28 metals, its plasma frequencies missed the measured ones by 13% in the median and were mostly too high, most of all in the magnets Fe and FeSn, at 1.7 and 2.6 times the measured."}, "notes": ["BoltzTraP2 interpolated the bands from 11145 irreducible k-points. The sums over the Fermi surface are at 300 K, without spin–orbit coupling. The plasma frequency is Drude's, unscreened. All electrons are taken to have one mean free path λ, which isn't calculated. Correlations that make electrons heavier are left out.", "These are the figures of the magnetic order that is given, and can change much with that order.", "The remaining notes are on the crystal's structure and ground state.", "r²SCAN puts the magnetic metals Cr, Fe and Co too low in energy beside many of their compounds, so one that has been made can seem unstable, most of all where that element is among its competing phases.", "r²SCAN can give a metal moments that are too large, or that the real one lacks, and can choose the wrong order."], "structure": {"cell": {"a": 5.543, "b": 8.827, "c": 9.107}, "sites": [["Fe", "4a", 0, 0, 0], ["Pd", "4a", 0, 0, 0.4983], ["Pd", "8b", 0.25, 0.25, 0.0618], ["Pd", "8d", 0.2498, 0, 0.7524], ["Cu", "8c", 0, 0.25, 0.3138]], "relaxed_in": "r²SCAN", "starting_structure": "a calculated one from the Alexandria database"}, "values": {"plasma_frequency_eV": 4.41, "rms_fermi_velocity_1e5_m_per_s": 4.39, "resistivity_times_mean_free_path_1e-16_ohm_m2": 13.7, "lowest_plasma_frequency_eV": 3.94, "highest_plasma_frequency_eV": 4.8, "resistivity_times_mean_free_path_along_best_axis_1e-16_ohm_m2": 11.6, "resistivity_times_mean_free_path_along_worst_axis_1e-16_ohm_m2": 16.4, "spin_polarisation_of_current_percent": 51}, "ground_state": {"method": "r²SCAN", "program": "dft", "energy_above_hull_meV_per_atom": 66, "magnetic_order": "ferromagnetic"}, "notes_on_the_results": {"notes": ["The plasma frequency is 4.80 eV along a, 4.44 along c and 3.94 along b, with a root mean square of 4.41.", "The resistivity times λ is 11.6 × 10⁻¹⁶ Ω m² along a, 14.1 along c and 16.4 along b, with a harmonic mean of 13.7.", "The mean plasma frequency is 3.83 eV for the majority spin and 2.18 eV for the minority spin, which add in squares. In these sums the two spins have 0.14 and 0.40 states per eV and atom, with root-mean-square velocities of 7.56 and 2.52 × 10⁵ m/s. With one relaxation time, the current's spin polarisation is 51%, in favour of the majority spin.", "The remaining notes are on the crystal's structure and ground state.", "The crystal's relaxation began in space group Cm with 8 atoms in the primitive cell, and ended within 0.03 Å of the higher symmetry of space group Fmm2."]}, "run_times": {"this_property": ["r²SCAN single point with band energies, 44 runs (8 atoms, 768 k-points, spin-polarised): from 40 s (bands at 320 k-points) to 2.5 min (bands at 465 k-points) on 16 vCPUs, summing to 42 min.", "BoltzTraP2, band interpolation and Boltzmann transport, 3 runs (8 atoms): from 29 s (15 bands, 205 irreducible k-points) to 36 s (17 bands, 1,459 irreducible k-points) on 4 vCPUs (Intel Xeon), summing to 98 s.", "BoltzTraP2, band interpolation and Boltzmann transport, 2 runs (8 atoms, 17 bands): 63 s (4,069 irreducible k-points) and 6.6 min (11,145 irreducible k-points) on 32 vCPUs.", "Together these used 15 vCPU-hours."]}}